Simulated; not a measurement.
{"series": "Core levels of the products of the adsorption of compounds of Hf on β-Si₃N₄(0001) with 6.0 F and 6.0 NH per nm²", "what_changes": "the ligands", "about": "These values are gathered from the members' own records, and the series may have further members that aren't given here. A pair of members is compared in the methods that have both. The methods disagree on it if two put it in opposite orders, each by more than any stated margin, and it's otherwise too close to tell if one is within that margin. Signs are counted likewise. A percentage is null where the mean size is within the margin. Agreement between methods doesn't show that they're right.", "quantities": [{"quantity": "Hf 4f7/2 binding energy from the clean face's vacuum level, in eV", "methods_and_checks": ["Plane-wave PAW DFT in VASP 6.6.1, as the difference of total energies with and without a core hole, corrected on a surface for the hole's periodic images. Each functional takes the same structure, which r²SCAN+rVV10 in our DFT code relaxed, mostly from a learned potential's proposal. Each element's binding energies are tied to one measured line, so the functionals' agreement on their size shows little, and it's their changes between members that test them. The runs have a frozen core, and on our test molecules r²SCAN's 2p shifts of Al, Si, P and S were on average 6 to 7% larger than all-electron PySCF's, by up to 0.6 eV, and some metals' were off by as large a share or more. A small shift whose initial- and final-state parts nearly cancel can be off by a larger one. A member with unlike atoms of an element gives the sort that its note names. Unless the quantity names an element, that atom can be of another element from one member to the next, as the one that binds comes first. Outside metals each face has its own zero, its vacuum level, so a change of binding energy between faces includes that of their potentials, and spectra wouldn't show it as it stands. Members can differ in their site and coverage, and their own records have the known errors."], "members": [{"member": "Hf(OMe)4", "note": "4f7/2 of Hf in C4H12HfO4, bonded to 4 O, and to F of the surface; its sort is unchecked against measurements", "r²SCAN": 21.41, "HSE06": 21.45, "PBEsol": 21.05}, {"member": "HfCp2Me2", "note": "4f7/2 of Hf in C11H13Hf, bonded to 11 C, and to F of the surface; its sort is unchecked against measurements", "r²SCAN": 21.45, "HSE06": 21.31, "PBEsol": 21.21}], "agreement": {"margin": 0.1, "all methods": {"on_each_member's_sign": {"agree": 2, "disagree": 0}, "on_each_pair's_order": {"agree": 0, "disagree": 1}}, "HSE06 against r²SCAN": {"on_each_member's_sign": {"agree": 2, "disagree": 0}, "on_each_pair's_order": {"agree": 0, "disagree": 0, "too_close_to_tell": 1}, "mean_difference": -0.05, "mean_absolute_difference_as_percent_of_the_mean_size": 0.4, "mean_absolute_difference_in_changes_between_members_as_percent_of_their_mean_size": null}, "PBEsol against r²SCAN": {"on_each_member's_sign": {"agree": 2, "disagree": 0}, "on_each_pair's_order": {"agree": 0, "disagree": 0, "too_close_to_tell": 1}, "mean_difference": -0.3, "mean_absolute_difference_as_percent_of_the_mean_size": 1.4, "mean_absolute_difference_in_changes_between_members_as_percent_of_their_mean_size": null}}}, {"quantity": "shift of the named atom's line from the free molecule's, in eV", "methods_and_checks": ["Plane-wave PAW DFT in VASP 6.6.1, as the difference of total energies with and without a core hole, corrected on a surface for the hole's periodic images. Each functional takes the same structure, which r²SCAN+rVV10 in our DFT code relaxed, mostly from a learned potential's proposal. Each element's binding energies are tied to one measured line, so the functionals' agreement on their size shows little, and it's their changes between members that test them. The runs have a frozen core, and on our test molecules r²SCAN's 2p shifts of Al, Si, P and S were on average 6 to 7% larger than all-electron PySCF's, by up to 0.6 eV, and some metals' were off by as large a share or more. A small shift whose initial- and final-state parts nearly cancel can be off by a larger one. A member with unlike atoms of an element gives the sort that its note names. Unless the quantity names an element, that atom can be of another element from one member to the next, as the one that binds comes first. Outside metals each face has its own zero, its vacuum level, so a change of binding energy between faces includes that of their potentials, and spectra wouldn't show it as it stands. Members can differ in their site and coverage, and their own records have the known errors."], "members": [{"member": "Hf(OMe)4", "note": "4f7/2 of Hf in C4H12HfO4, bonded to 4 O, and to F of the surface; counted from free Hf(OMe)4's Hf bonded to 4 O; its sort is unchecked against measurements", "r²SCAN": -0.12, "HSE06": -0.1, "PBEsol": -0.15}, {"member": "HfCp2Me2", "note": "4f7/2 of Hf in C11H13Hf, bonded to 11 C, and to F of the surface; counted from free HfCp2Me2's Hf bonded to 12 C; its sort is unchecked against measurements", "r²SCAN": 0.49, "HSE06": 0.53, "PBEsol": 0.42}], "agreement": {"margin": 0.1, "all methods": {"on_each_member's_sign": {"agree": 1, "disagree": 0, "too_close_to_tell": 1}, "on_each_pair's_order": {"agree": 1, "disagree": 0}}, "HSE06 against r²SCAN": {"on_each_member's_sign": {"agree": 1, "disagree": 0, "too_close_to_tell": 1}, "on_each_pair's_order": {"agree": 1, "disagree": 0}, "mean_difference": 0.03, "mean_absolute_difference_as_percent_of_the_mean_size": 9.8, "mean_absolute_difference_in_changes_between_members_as_percent_of_their_mean_size": 3.3}, "PBEsol against r²SCAN": {"on_each_member's_sign": {"agree": 2, "disagree": 0}, "on_each_pair's_order": {"agree": 1, "disagree": 0}, "mean_difference": -0.05, "mean_absolute_difference_as_percent_of_the_mean_size": 16.4, "mean_absolute_difference_in_changes_between_members_as_percent_of_their_mean_size": 6.6}}}, {"quantity": "C 1s binding energy from the clean face's vacuum level, in eV", "methods_and_checks": ["Plane-wave PAW DFT in VASP 6.6.1, as the difference of total energies with and without a core hole, corrected on a surface for the hole's periodic images. Each functional takes the same structure, which r²SCAN+rVV10 in our DFT code relaxed, mostly from a learned potential's proposal. Each element's binding energies are tied to one measured line, so the functionals' agreement on their size shows little, and it's their changes between members that test them. The runs have a frozen core, and on our test molecules r²SCAN's 2p shifts of Al, Si, P and S were on average 6 to 7% larger than all-electron PySCF's, by up to 0.6 eV, and some metals' were off by as large a share or more. A small shift whose initial- and final-state parts nearly cancel can be off by a larger one. A member with unlike atoms of an element gives the sort that its note names. Unless the quantity names an element, that atom can be of another element from one member to the next, as the one that binds comes first. Outside metals each face has its own zero, its vacuum level, so a change of binding energy between faces includes that of their potentials, and spectra wouldn't show it as it stands. Members can differ in their site and coverage, and their own records have the known errors."], "members": [{"member": "Hf(OMe)4", "note": "1s of C in C4H12HfO4, bonded to 3 H and O; the mean of 3 at 291.37 and 1 at 291.94 in r²SCAN; its sort is unchecked against measurements", "r²SCAN": 291.51, "HSE06": 291.54, "PBEsol": 291.42}, {"member": "HfCp2Me2", "note": "1s of C in CH3, bonded to 3 H, and to Si of the surface; its sort is unchecked against measurements", "r²SCAN": 289.37, "HSE06": 289.42, "PBEsol": 289.39}], "agreement": {"margin": 0.1, "all methods": {"on_each_member's_sign": {"agree": 2, "disagree": 0}, "on_each_pair's_order": {"agree": 1, "disagree": 0}}, "HSE06 against r²SCAN": {"on_each_member's_sign": {"agree": 2, "disagree": 0}, "on_each_pair's_order": {"agree": 1, "disagree": 0}, "mean_difference": 0.04, "mean_absolute_difference_as_percent_of_the_mean_size": 0.0, "mean_absolute_difference_in_changes_between_members_as_percent_of_their_mean_size": 0.9}, "PBEsol against r²SCAN": {"on_each_member's_sign": {"agree": 2, "disagree": 0}, "on_each_pair's_order": {"agree": 1, "disagree": 0}, "mean_difference": -0.035, "mean_absolute_difference_as_percent_of_the_mean_size": 0.0, "mean_absolute_difference_in_changes_between_members_as_percent_of_their_mean_size": 5.1}}}, {"quantity": "shift from the substrate's own line, of a surface atom that the species has changed, in eV", "methods_and_checks": ["Plane-wave PAW DFT in VASP 6.6.1, as the difference of total energies with and without a core hole, corrected on a surface for the hole's periodic images. Each functional takes the same structure, which r²SCAN+rVV10 in our DFT code relaxed, mostly from a learned potential's proposal. Each element's binding energies are tied to one measured line, so the functionals' agreement on their size shows little, and it's their changes between members that test them. The runs have a frozen core, and on our test molecules r²SCAN's 2p shifts of Al, Si, P and S were on average 6 to 7% larger than all-electron PySCF's, by up to 0.6 eV, and some metals' were off by as large a share or more. A small shift whose initial- and final-state parts nearly cancel can be off by a larger one. A member with unlike atoms of an element gives the sort that its note names. Unless the quantity names an element, that atom can be of another element from one member to the next, as the one that binds comes first. Outside metals each face has its own zero, its vacuum level, so a change of binding energy between faces includes that of their potentials, and spectra wouldn't show it as it stands. Members can differ in their site and coverage, and their own records have the known errors."], "members": [{"member": "Hf(OMe)4", "note": "2p3/2 of surface Si bonded to 3 N, and to O of the species; its sort is unchecked against measurements", "r²SCAN": 0.49, "HSE06": 0.5, "PBEsol": 0.46}, {"member": "HfCp2Me2", "note": "2p3/2 of surface Si bonded to 3 N, and to C of the species; its sort is unchecked against measurements", "r²SCAN": -0.33, "HSE06": -0.34, "PBEsol": -0.28}], "agreement": {"margin": 0.1, "all methods": {"on_each_member's_sign": {"agree": 2, "disagree": 0}, "on_each_pair's_order": {"agree": 1, "disagree": 0}}, "HSE06 against r²SCAN": {"on_each_member's_sign": {"agree": 2, "disagree": 0}, "on_each_pair's_order": {"agree": 1, "disagree": 0}, "mean_difference": 0.0, "mean_absolute_difference_as_percent_of_the_mean_size": 2.4, "mean_absolute_difference_in_changes_between_members_as_percent_of_their_mean_size": 2.4}, "PBEsol against r²SCAN": {"on_each_member's_sign": {"agree": 2, "disagree": 0}, "on_each_pair's_order": {"agree": 1, "disagree": 0}, "mean_difference": 0.01, "mean_absolute_difference_as_percent_of_the_mean_size": 9.8, "mean_absolute_difference_in_changes_between_members_as_percent_of_their_mean_size": 9.8}}}]}